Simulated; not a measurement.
{"formula": "Ti12CuSn3", "space_group": "Pmmm", "property": "Mössbauer parameters", "of": {"nucleus": "119Sn"}, "method": {"name": "r²SCAN", "program": "dft", "known_error": "In our tests its isomer shifts missed 27 measured ones by 0.12 mm/s on average, and its splittings were typically a quarter off, and too large for tin(II)."}, "notes": ["The parameters are for atoms at rest. Velocities are for the γ ray of 23.87 keV. The splitting has the sign of eQVzz, for the excited level's tabulated quadrupole moment Q of −132 mb (Stone, IAEA, INDC(NDS)-0833, 2021). A site's number counts its element's sites in the structure's order.", "The hyperfine field rests on the calculated magnetic order, leaves out its orbital and dipolar parts, and isn't given as a value. At Sb in Pd₂MnSb it was 15% too large (Phys. Rev. C 13, OSTI 7362589).", "The isomer shift is against CaSnO₃ or SnO₂, from the density at the nucleus by a straight line that is fitted to the measured shifts of 27 sites. How well it ranks similar crystals hasn't been tested.", "Spin–orbit coupling is left out, which can move the gradients at and beside Sn. In our tests it moved some heavy elements' by next to nothing, and Bi's in Bi₂Se₃ by over half.", "The gradients are those of the magnetic state, whose order, uneven filling of the orbitals or slight distortion can give a site a gradient or an asymmetry that the structure's symmetry forbids.", "The remaining notes are on the crystal's structure and ground state.", "r²SCAN can give a metal moments that are too large, or that the real one lacks, and can choose the wrong order."], "caution": "The crystal's structure or ground state is in some doubt; see the notes after the results.", "structure": {"cell": {"a": 5.178, "b": 5.197, "c": 10.345}, "sites": [["Ti", "2i", 0.2591, 0, 0], ["Ti", "2j", 0.2485, 0, 0.5], ["Ti", "2r", 0, 0.5, 0.1168], ["Ti", "2r", 0, 0.5, 0.3716], ["Ti", "4v", 0.5, 0.2567, 0.2388], ["Cu", "1f", 0.5, 0.5, 0], ["Sn", "1h", 0.5, 0.5, 0.5], ["Sn", "2q", 0, 0, 0.2499]], "relaxed_in": "r²SCAN", "starting_structure": "a calculated one from the Alexandria database"}, "values": {"sites": {"Sn1": {"isomer_shift_mm_per_s": 1.5, "quadrupole_splitting_mm_per_s": -0.33, "Vzz_1e21_V_per_m2": 3.86, "asymmetry": 0.32, "Vzz_axis": "along c", "contact_hyperfine_field_T": null}, "Sn2": {"isomer_shift_mm_per_s": 1.53, "quadrupole_splitting_mm_per_s": 0.06, "Vzz_1e21_V_per_m2": -0.73, "asymmetry": 0.58, "Vzz_axis": "along c", "contact_hyperfine_field_T": null}}, "mean_isomer_shift_mm_per_s": 1.52}, "ground_state": {"method": "r²SCAN", "program": "dft", "energy_above_hull_meV_per_atom": 35, "magnetic_order": "antiferromagnetic", "kind_of_order_is_decided_in_this_method": false}, "notes_on_the_results": {"notes": ["At Sn1 the calculation gives a contact hyperfine field of zero.", "At Sn2 the calculation gives a contact hyperfine field of zero.", "By Löwdin's projections, Sn1's valence shell holds 1.36 s and 3.50 p electrons, of which the p orbital along the axis of Vzz holds 1.16 electrons, and the two across it 1.17 each on average; Sn2's valence shell holds 1.36 s and 3.48 p electrons, of which the p orbital along the axis of Vzz holds 1.16 electrons, and the two across it 1.16 each on average. These counts move charge from anions to cations, so they compare only between sites with like neighbours, and to about 0.03 electron. In our tests an imbalance of under 0.2 electron followed the gradient poorly. In a few test crystals an s electron was worth about +3.6 mm/s of shift, and a p electron −0.4.", "The remaining notes are on the crystal's structure and ground state.", "The magnetic order is undecided, since the lowest states are too close to rank with confidence."]}, "run_times": {"this_property": ["r²SCAN single point with electric field gradients, 2 runs (32 atoms, spin-polarised): 2.6 min (120 k-points) and 3.7 min (192 k-points) on 16 vCPUs (Intel Xeon).", "r²SCAN single point (32 atoms, 150 k-points, spin-polarised): 1.9 min on 16 vCPUs (AMD EPYC).", "Together these used 2.2 vCPU-hours."]}}